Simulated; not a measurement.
{"reaction": "InH2(vinyl) → InH + C2H4", "what": "Reductive elimination of H–vinyl from dihydrido(vinyl)indium, in the gas", "ligands": {"vinyl": "vinyl"}, "about": "Each species is calculated as one uncharged molecule in vacuum, in its lowest form found, whatever its form in a real solid, liquid or vapour. Molecules are chosen to fill series, and some have never been made.", "series": ["Reductive elimination of H–vinyl from MH2(vinyl), in the gas", "Reductive elimination of H–X from InH2X, in the gas"], "method": {"program": "The DFT code, in Gaussian basis sets, with all electrons and scalar relativity (X2C).", "structures": "Shapes, conformers and spins were searched with the learned potential OrbMol-v2. The lowest few of each spin were then relaxed in PBE0-D3(BJ), which also gave the harmonic vibrations. That used x2c-TZVPPall on C and H, and the energies' basis on other atoms.", "energies": "Single points on those structures, each with a search for lower electronic states, in x2c-TZVPPall (quadruple zeta from K on) with added diffuse functions, and with no counterpoise correction. Open shells are unrestricted, and so is a singlet where that lowers it. Each species has the spin that is lowest in ωB97M-V, which is the main method. ωB97M(2) is a double hybrid.", "CCSD(T)": "On restricted Hartree–Fock orbitals, in x2c-TZVPPall, plus MP2's change on going to x2c-QZVPPall with added diffuse functions. Hf to Hg instead have cc-pwCVTZ-PP and cc-pwCVQZ-PP, with core potentials. The valence is correlated, with any shells just under it, and the rest is frozen. It isn't extrapolated to a complete basis.", "thermal_terms": "An ideal gas at 1 bar, of rigid rotors with PBE0-D3(BJ)'s unscaled harmonic vibrations. The entropy of modes under about 100 cm⁻¹ is damped by Grimme's formula. Only one conformer counts, so entropies and free energies of floppy molecules are rough. All the methods share these terms, and the spin–orbit shift.", "charges_and_bond_orders": "Intrinsic charges and spin populations come from the DFT code's own form of intrinsic atomic orbitals, and bond orders are Wiberg–Mayer indices in similar orbitals.", "spin_orbit_coupling": "Its shift is that of self-consistent two-component PBE0, in a triple-zeta basis with spin–orbit core potentials on heavy atoms. A light degenerate radical has its first-order lowering instead, and a free F, Cl or Br atom has its hydride's shift plus that lowering (an atom's from the DFT code's built-in PBE atom)."}, "check_against_measurements": "This reaction counts as unchecked, as the check had too few cases like it. On 16 measured enthalpies of reductive elimination (of H2, CH4, SiH4 or a halogen, mostly from groups 13 and 14), ωB97M-V is off by a mean of 11 kJ/mol (3.7%), and passes the marks that were set beforehand.", "check_of_the_search": "Of 139 random reactions that were searched again, with 2.5 times the effort and other random starts, 0 of 263 species and 2 of 32 saddles came out over 4 kJ/mol lower. The largest fall in a barrier was 41 kJ/mol (13%). The reaction enthalpies moved by a mean of 0.1 kJ/mol (0.04%). That leaves out 1 whose repeat hadn't ended.", "products_less_reactants": {"enthalpy_at_298_K_kJ_per_mol": {"ωB97M-V": -8.8, "PBE0-D3(BJ)": -10.7, "r²SCAN-D4": -5.6, "ωB97M(2)": -11.7, "CCSD(T)": -22.8}, "agreement": "The 5 values agree on its sign. They span 17 kJ/mol, or 198% of ωB97M-V's.", "its_parts_kJ_per_mol": {"ωB97M-V electronic energy": -15.4, "spin–orbit shift": 0.2, "PBE0-D3(BJ) zero-point energy": 3.9, "heating to 298 K": 2.5}, "PBE0-D3(BJ)_entropy_at_298_K_J_per_mol_K": 116, "ωB97M-V_Gibbs_energy_at_1_bar_kJ_per_mol": {"298 K": -43, "500 K": -67, "700 K": -88}, "D3(BJ)_dispersion's_part_of_PBE0's_value_kJ_per_mol": 5.3}, "barrier": {"path": "One step, in the reactant's spin, in which a hydrogen moves from the centre to the ligand, which leaves. No other mechanism was searched, and one may be faster.", "search": "It's the lowest found in 24 tries with the learned potential OrbMol-v2, refined in PBE0-D3(BJ). It was followed downhill to both sides in PBE0-D3(BJ) too.", "check_against_measurements": "This reaction counts as unchecked, as the check had too few cases like it. A check on 9 measured activation energies (of β-hydride elimination from alkyls of B, Al and Ga, and of the decay of SiH4, Si2H6 and GeH4) missed its marks, as only 5 gave a saddle in PBE0. With ωB97M-V added for such saddles, 9 of the same cases give one, and ωB97M-V is off by a mean of 10 kJ/mol (6.3%), and most on Si2H6, whose saddle lies under its products. Its changes between like molecules are 83% off, and too few are clear for a verdict.", "from_the_separate_reactants_to_the_saddle_without_tunnelling": {"enthalpy_at_298_K_kJ_per_mol": {"ωB97M-V": 232.3, "PBE0-D3(BJ)": 212.7, "r²SCAN-D4": 199.9, "ωB97M(2)": 230.4, "CCSD(T)": 217.4}, "agreement": "The 5 values agree on its sign. They span 32 kJ/mol, or 14% of ωB97M-V's.", "its_parts_kJ_per_mol": {"ωB97M-V electronic energy": 237.5, "spin–orbit shift": 0.0, "PBE0-D3(BJ) zero-point energy": -4.6, "heating to 298 K": -0.6}, "PBE0-D3(BJ)_entropy_at_298_K_J_per_mol_K": 4, "ωB97M-V_Gibbs_energy_at_1_bar_kJ_per_mol": {"298 K": 231, "500 K": 231, "700 K": 231}, "D3(BJ)_dispersion's_part_of_PBE0's_value_kJ_per_mol": -0.6}, "saddle_in_PBE0-D3(BJ)": {"imaginary_wavenumber_cm⁻¹": 1218, "breaking": [{"bond": "In–H", "length_Å": 1.71, "order": 0.74}, {"bond": "In–C", "length_Å": 2.385, "order": 0.74}], "forming": [{"bond": "C–H", "length_Å": 1.78, "order": 0.19}], "moving_hydrogen's_intrinsic_charge_e": 0.04, "centre's_intrinsic_charge_e": 0.37, "atoms_Å": "In 0.000 0.000 0.000; H -0.480 0.303 1.611; H -0.413 -0.551 -1.566; C -0.853 -2.748 -0.880; C -1.567 -1.634 -0.750; H -1.272 -3.752 -0.871; H 0.236 -2.705 -0.994; H -2.654 -1.666 -0.714"}}, "rates": {"method": "Transition-state theory for this one path, with no tunnelling or recrossing. It's capped where the step or its reverse would outrun the collisions of hard spheres 5 Å across. It's the forward rate alone, in the high-pressure limit, so a small molecule at a reactor's pressure can be far slower, and a surface far faster. The rates aren't checked against measurements, and an error of 10 kJ/mol changes one 8-fold at 300 °C. The methods share their entropies, whose error can be tenfold too, and isn't in the spread.", "200 °C": {"log10_of_the_rate_per_s": {"ωB97M-V": -12.5, "PBE0-D3(BJ)": -10.3, "r²SCAN-D4": -8.9, "ωB97M(2)": -12.3, "CCSD(T)": -10.9}, "spread_across_methods_in_powers_of_ten": 3.6, "in_ωB97M-V": {"set_by": "the saddle", "ΔH_kJ_per_mol": 231, "log10_of_the_prefactor_of_exp(−ΔH/RT)_per_s": 13.0}}, "300 °C": {"log10_of_the_rate_per_s": {"ωB97M-V": -8.0, "PBE0-D3(BJ)": -6.2, "r²SCAN-D4": -5.0, "ωB97M(2)": -7.8, "CCSD(T)": -6.6}, "spread_across_methods_in_powers_of_ten": 2.9, "in_ωB97M-V": {"set_by": "the saddle", "ΔH_kJ_per_mol": 231, "log10_of_the_prefactor_of_exp(−ΔH/RT)_per_s": 13.0}}, "400 °C": {"log10_of_the_rate_per_s": {"ωB97M-V": -4.8, "PBE0-D3(BJ)": -3.3, "r²SCAN-D4": -2.3, "ωB97M(2)": -4.7, "CCSD(T)": -3.7}, "spread_across_methods_in_powers_of_ten": 2.5, "in_ωB97M-V": {"set_by": "the saddle", "ΔH_kJ_per_mol": 230, "log10_of_the_prefactor_of_exp(−ΔH/RT)_per_s": 13.0}}}, "species": [{"species": "InH2(vinyl)", "name": "dihydrido(vinyl)indium", "formula": "C2H5In", "spin": "singlet", "starts_relaxed": {"by the learned potential": 32, "by DFT, until clearly higher": 3}, "in_PBE0-D3(BJ)": {"bonds_to_the_centre": [{"ligand": "H", "count": 2, "distances_Å": {"In–H": 1.725}, "bond_order": 0.93, "relaxed_force_constant_N_per_m": 188, "ligand's_intrinsic_charge_e": -0.18}, {"ligand": "vinyl", "count": 1, "distances_Å": {"In–C": 2.136}, "bond_order": 0.88, "relaxed_force_constant_N_per_m": 208, "ligand's_intrinsic_charge_e": -0.3}], "angles_degrees": {"C–In–H": [116, 122], "H–In–H": [122]}, "centre's_charge_e": {"intrinsic": 0.67, "Bader": 1.16}, "dipole_moment_D": 0.63, "highest_filled_level_eV": -7.6, "orbital_gap_eV": 5.81, "zero_point_energy_kJ_per_mol": 138.9, "entropy_at_298_K_J_per_mol_K": 310, "strongest_harmonic_infrared_bands_[cm⁻¹,km/mol]": [[516, 103], [545, 151], [600, 118], [1799, 215], [1810, 221]], "atoms_Å": "In 0.000 0.000 0.000; H -0.532 1.238 1.077; H 1.396 0.189 -1.003; C -0.606 -2.810 -1.008; C -1.031 -1.863 -0.173; H -1.116 -3.767 -1.111; H 0.274 -2.680 -1.632; H -1.920 -2.073 0.417"}}, {"species": "InH", "name": "indium monohydride", "formula": "HIn", "spin": "singlet", "spins_tried": ["singlet", "triplet"], "starts_relaxed": {"by the learned potential": 14, "by DFT, until clearly higher": 2}, "in_PBE0-D3(BJ)": {"bonds_to_the_centre": [{"ligand": "H", "count": 1, "distances_Å": {"In–H": 1.851}, "bond_order": 0.94, "relaxed_force_constant_N_per_m": 124, "ligand's_intrinsic_charge_e": -0.24}], "centre's_charge_e": {"intrinsic": 0.24, "Bader": 0.5}, "dipole_moment_D": 0.8, "highest_filled_level_eV": -5.7, "orbital_gap_eV": 3.95, "zero_point_energy_kJ_per_mol": 8.7, "entropy_at_298_K_J_per_mol_K": 208, "strongest_harmonic_infrared_bands_[cm⁻¹,km/mol]": [[1454, 933]], "atoms_Å": "In 0.000 0.000 0.000; H -0.971 0.899 1.295"}}, {"species": "C2H4", "name": "ethylene", "formula": "C2H4", "smiles": "C=C", "spin": "singlet"}], "run_times": ["search over shapes, conformers and spins, with the learned potential OrbMol-v2, 3 runs (2 to 8 atoms): 8 to 39 s each on 4 vCPUs (AMD EPYC).", "PBE0-D3(BJ) relaxations and vibrations, in the DFT code, 3 runs (2 to 8 atoms): 10 to 200 s each on 4 vCPUs (AMD EPYC).", "single points in four functionals, with PBE0's charges and bond orders, in the DFT code, 4 runs (2 to 8 atoms): 17 to 74 s each on 4 vCPUs (AMD EPYC).", "PBE0 single points without and with spin–orbit coupling, in the DFT code, 4 runs (2 to 8 atoms): 3 to 9 s each on 4 vCPUs (AMD EPYC).", "CCSD(T) in a triple-zeta basis, and MP2 in a quadruple-zeta one, in the DFT code, 2 runs (8 atoms): 19 to 22 s each on 8 vCPUs (AMD EPYC).", "CCSD(T) in a triple-zeta basis, and MP2 in a quadruple-zeta one, in the DFT code, 2 runs (2 to 6 atoms): 5 to 6 s each on 4 vCPUs (AMD EPYC).", "search for the saddle point, with the learned potential OrbMol-v2 (8 atoms): 133 s on 4 vCPUs (AMD EPYC).", "PBE0-D3(BJ) saddle search and vibrations, in the DFT code (8 atoms): 155 s on 4 vCPUs (AMD EPYC)."]}